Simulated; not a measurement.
{"formula": "SrIn2Bi2", "space_group": "Cmcm", "property": "Bader charges", "method": {"name": "r²SCAN+rVV10, with Bader's analysis of the density", "program": "our DFT code", "known_error": "In our tests on over 100 crystals, our DFT code's and VASP's mean charges of an element differed by 0.01 e in the median, and by about 0.3 e at most, in perchlorates, where our DFT code's match a calculation with all the electrons."}, "notes": ["Sites are numbered by element in the order of the structure's list, and are given only where an element's atoms differ by 0.05 e or more.", "A Bader charge is not an oxidation state: in a salt it's usually smaller, and in an alloy it also counts how the atoms share the space.", "Our own script averages the atoms' charges, and gives any maximum of the density on a bond between two like atoms of a non-metal or metalloid to those atoms.", "Electrons between the atoms, as in an electride, count as an atom's unless the density has a maximum there.", "The values leave out spin–orbit coupling."], "caution": "The crystal's structure or ground state is in some doubt; see the notes after the results.", "values": {"mean_charges_e": {"Sr": 1.35, "In": 0.06, "Bi": -0.73}, "charges_of_unlike_sites_e": {"Bi1": -0.9, "Bi2": -0.57}, "mean_basin_volumes_Å3": {"Sr": 20.7, "In": 26.9, "Bi": 40.0}}, "structure": {"cell": {"a": 4.655, "b": 28.782, "c": 4.616}, "sites": [["Sr", "4c", 0, 0.1564, 0.25], ["In", "4c", 0, 0.5442, 0.25], ["In", "4c", 0, 0.9595, 0.25], ["Bi", "4c", 0, 0.3785, 0.25], ["Bi", "4c", 0, 0.7488, 0.25]], "relaxed_in": "r²SCAN+rVV10", "starting_structure": "a calculated one from the Alexandria database"}, "ground_state": {"method": "r²SCAN+rVV10", "program": "our DFT code", "energy_above_hull_meV_per_atom": 89, "magnetic_order": "none"}, "notes_on_the_results": {"notes": ["The remaining notes are on the crystal's structure and ground state.", "The crystal lies 89 meV per atom above another structure of this formula, one built by analogy with a form of SrIn₂As₂, in space group P6_3/mmc."]}, "run_times": {"this_property": ["Our DFT code, r²SCAN+rVV10 single point with Bader charges (10 atoms, 288 k-points): 15 s on 16 vCPUs (AMD EPYC)."]}}